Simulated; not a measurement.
{"formula": "Ho3PON4", "space_group": "I4/mcm", "property": "effective masses", "method": {"name": "r²SCAN without spin–orbit coupling or phonons, as the bare bands' conductivity masses, averaged over each edge's carriers at 300 K", "program": "Our DFT code and BoltzTraP2 26.3.1", "known_error": "We have no test with 4f electrons in the core, and in our tests against HSE06 with spin–orbit coupling, r²SCAN's mean masses were 8% off for the electrons of 12 semiconductors and 13% off for the holes of nine, which were mostly too light."}, "notes": ["A carrier's mass is the harmonic mean over directions.", "The distance to the next band is the least at one k-point, among the states within 0.1 eV of the edge.", "Real 4f levels, which are left out, can lie within the gap, and then take the place of a band edge.", "Coordinates of k are in the reciprocal axes of the conventional cell.", "The remaining notes are on the crystal's structure and ground state.", "Ho is calculated as trivalent, with its 4f electrons held in the core, so their moment and levels are left out. Its PAW file is pslibrary's, regenerated with an added f projector that was set by agreement with VASP.", "The gap in r²SCAN is usually too narrow, but the 4f levels that are left out, above all Pr's and Tb's, can really lie inside a wide gap, and make the real one narrower still."], "values": {"electron_mass_mₑ": 0.97, "electron_masses_by_direction_mₑ": {"in the ab plane": 1.2, "along c": 0.73}, "electron_density_of_states_mass_mₑ": 0.96, "effective_density_of_conduction_states_at_300_K_per_cm3": 2.4e+19, "conduction_bottom_at": "zone-boundary point k = (0, 0, 1)", "distance_to_the_next_conduction_band_eV": 0.84, "hole_mass_mₑ": 0.81, "hole_masses_by_direction_mₑ": {"in the ab plane": 1.3, "along c": 0.46}, "hole_density_of_states_mass_mₑ": 1.7, "effective_density_of_valence_states_at_300_K_per_cm3": 5.5e+19, "valence_top_at": "zone-boundary point k = (0.5, 0.5, 0)", "distance_to_the_next_valence_band_eV": 0.74}, "structure": {"cell": {"a": 6.302, "c": 10.531}, "sites": [["Ho", "4a", 0, 0, 0.25], ["Ho", "8h", 0.1747, 0.6747, 0], ["P", "4b", 0, 0.5, 0.25], ["O", "4c", 0, 0, 0], ["N", "16l", 0.142, 0.642, 0.3495]], "relaxed_in": "r²SCAN", "starting_structure": "a calculated one from the Open Quantum Materials Database"}, "ground_state": {"method": "r²SCAN", "program": "our DFT code", "energy_above_hull_meV_per_atom": 0, "magnetic_order_without_4f_moments": "none"}, "run_times": {"this_property": ["Our DFT code, r²SCAN single point with band energies, 2 runs (18 atoms, 75 k-points): 15 s (bands at 30 k-points) and 16 s (bands at 52 k-points) on 4 vCPUs (AMD EPYC).", "Our DFT code, r²SCAN single point with band energies, 4 runs (18 atoms, 75 k-points): from 13 s (bands at 152 k-points) to 24 s (bands at 320 k-points) on 16 vCPUs (AMD EPYC), summing to 71 s.", "BoltzTraP2, band interpolation and Boltzmann transport (18 atoms, 3 bands, 451 irreducible k-points): 12 s on 4 vCPUs (AMD EPYC).", "Together these used 22 vCPU-minutes."]}}